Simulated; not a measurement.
{"material": "amorphous Nb₁O₁.₈₂N₀.₄₅ on 4H-SiC", "family": "amorphous insulators on GaN and silicon carbide", "design": {"channel": "4H-SiC", "host": "Nb", "guest": null, "share": 0.4, "nitrogen": 0.2}, "what": "one periodic stack of amorphous Nb₁O₁.₈₂N₀.₄₅ and 4H-SiC(0001), with two interfaces", "formula": "Nb29C120H24N15O62Si120", "method": "Quenched from the melt with the learned potential PET-MAD, and partly relaxed in r²SCAN with the channel's inner planes held. The barriers use this stack's line-up, HSE06 edges for the channel, and dielectric-dependent PBE0 edges for the vibrating glass. The channel is two mirrored halves, whose backs are capped with hydrogen and face each other across a gap.", "check_against_measurements": {"summary": "Barriers for holes were compared with 18 photoemission values from three groups, mostly of simple oxides on GaN. A change of insulator within one group's values was 0.63 eV off, against 1.03 eV for predicting no change, but among the metal oxides alone it was hardly better than predicting no change. Barriers for electrons failed the same check (1.6 eV off, no better than no change), and oxynitrides, the interface's own dipole and the other properties are unchecked.", "properties": {"barrier for holes": {"bar": "missed, with an error in a change of 0.63 eV, where 0.5 was allowed and predicting no change gives 1.03", "least_change_taken_as_resolved": "0.65 eV"}}, "failed": {"barrier for electrons": "an error in a change of 1.63 eV, against a bar of 0.50 and 1.60 for predicting no change"}}, "known_limit": "Against 12 measured cases on GaN and SiC, ten of this method's conduction edges were within about 0.8 eV, as often high as low. MgO's was about 3 eV too low, and that of an oxide of Al and Ti 1.5 eV too high. So a change in the barrier for electrons between insulators was no better than predicting none.", "caveats": ["By our own rule, a cell is partly crystallised if its cations' strongest Bragg peak is over half a perfect crystal's. Glassy ones have 0.15 to 0.4 of it, and some lie between.", "The hybrid's gaps of these glasses can miss those of real films by about 2 eV either way. Silica's is 9.9 eV against a measured 8.9 (Afanas'ev and Stesmans, 2000), and MgO's barriers on GaN are 2.3 eV for holes and 0.1 for electrons, against a measured 1.2 and 2.8 (Supardan and colleagues, 2019)."], "quench_ps": 13.8, "partly_crystallised": false, "strongest_bragg_peak_of_the_cations": 0.298, "barriers_ev": {"electrons": -0.57, "holes": 1.175}, "r2scan_gap_at_one_k_point_ev": 2.115, "largest_force_left_ev_angstrom": 0.143, "structure_from_learned_potential": {"lattice_angstrom": [[9.228, 5.328, 0.0], [-9.228, 5.328, 0.0], [0.0, 0.0, 49.21]], "sites_fractional": [["Si", 0.0015, 0.5021, 0.557], ["Si", 0.1656, 0.8311, 0.5562], ["Si", 0.9999, 0.0019, 0.5565], ["Si", 0.1674, 0.3351, 0.5573], ["Si", 0.3325, 0.665, 0.5569], ["Si", 0.3317, 0.1649, 0.5558], ["Si", 0.5015, 0.4997, 0.5573], ["Si", 0.6684, 0.8347, 0.5562], ["Si", 0.5024, 0.0025, 0.5567], ["Si", 0.6654, 0.3354, 0.5575], ["Si", 0.8311, 0.6683, 0.5566], ["Si", 0.8364, 0.1694, 0.5581], ["C", 0.1672, 0.6662, 0.5436], ["C", 0.3335, 0.9986, 0.5439], ["C", 0.166, 0.1679, 0.544], ["C", 0.3351, 0.4998, 0.5445], ["C", 0.4995, 0.8332, 0.5446], ["C", 0.4991, 0.3326, 0.5441], ["C", 0.6655, 0.6662, 0.5437], ["C", 0.835, 0.0029, 0.5438], ["C", 0.6696, 0.1704, 0.5447], ["C", 0.8337, 0.5017, 0.5448], ["C", 0.9987, 0.8342, 0.544], ["C", 0.0009, 0.3355, 0.5444], ["Si", 0.1667, 0.6664, 0.5056], ["Si", 0.3335, 0.9996, 0.5057], ["Si", 0.1662, 0.1669, 0.5057], ["Si", 0.3337, 0.4998, 0.506], ["Si", 0.4997, 0.8332, 0.506], ["Si", 0.4999, 0.3332, 0.5058], ["Si", 0.6664, 0.6665, 0.5056], ["Si", 0.8338, 0.0008, 0.5057], ["Si", 0.6675, 0.1677, 0.5061], ["Si", 0.8334, 0.5001, 0.506], ["Si", 0.9994, 0.8335, 0.5057], ["Si", 0.9999, 0.3336, 0.506], ["C", 0.1667, 0.5, 0.493], ["C", 0.3333, 0.8333, 0.493], ["C", 0.1667, 1.0, 0.493], ["C", 0.3333, 0.3333, 0.493], ["C", 0.5, 0.6667, 0.493], ["C", 0.5, 0.1667, 0.493], ["C", 0.6667, 0.5, 0.493], ["C", 0.8333, 0.8333, 0.493], ["C", 0.6667, 1.0, 0.493], ["C", 0.8333, 0.3333, 0.493], ["C", 0.0, 0.6667, 0.493], ["C", 0.0, 0.1667, 0.493], ["Si", 0.1667, 0.5, 0.4545], ["Si", 0.3333, 0.8333, 0.4545], ["Si", 0.1667, 1.0, 0.4545], ["Si", 0.3333, 0.3333, 0.4545], ["Si", 0.5, 0.6667, 0.4545], ["Si", 0.5, 0.1667, 0.4545], ["Si", 0.6667, 0.5, 0.4545], ["Si", 0.8333, 0.8333, 0.4545], ["Si", 0.6667, 1.0, 0.4545], ["Si", 0.8333, 0.3333, 0.4545], ["Si", 0.0, 0.6667, 0.4545], ["Si", 0.0, 0.1667, 0.4545], ["C", 0.1667, 0.6667, 0.4417], ["C", 0.3333, 0.0, 0.4417], ["C", 0.1667, 0.1667, 0.4417], ["C", 0.3333, 0.5, 0.4417], ["C", 0.5, 0.8333, 0.4417], ["C", 0.5, 0.3333, 0.4417], ["C", 0.6667, 0.6667, 0.4417], ["C", 0.8333, 0.0, 0.4417], ["C", 0.6667, 0.1667, 0.4417], ["C", 0.8333, 0.5, 0.4417], ["C", 0.0, 0.8333, 0.4417], ["C", 0.0, 0.3333, 0.4417], ["Si", 0.1667, 0.6667, 0.4034], ["Si", 0.3333, 0.0, 0.4034], ["Si", 0.1667, 0.1667, 0.4034], ["Si", 0.3333, 0.5, 0.4034], ["Si", 0.5, 0.8333, 0.4034], ["Si", 0.5, 0.3333, 0.4034], ["Si", 0.6667, 0.6667, 0.4034], ["Si", 0.8333, 0.0, 0.4034], ["Si", 0.6667, 0.1667, 0.4034], ["Si", 0.8333, 0.5, 0.4034], ["Si", 0.0, 0.8333, 0.4034], ["Si", 0.0, 0.3333, 0.4034], ["C", 1.0, 0.5, 0.3907], ["C", 0.1667, 0.8333, 0.3907], ["C", 0.0, 0.0, 0.3907], ["C", 0.1667, 0.3333, 0.3907], ["C", 0.3333, 0.6667, 0.3907], ["C", 0.3333, 0.1667, 0.3907], ["C", 0.5, 0.5, 0.3907], ["C", 0.6667, 0.8333, 0.3907], ["C", 0.5, 1.0, 0.3907], ["C", 0.6667, 0.3333, 0.3907], ["C", 0.8333, 0.6667, 0.3907], ["C", 0.8333, 0.1667, 0.3907], ["Si", 1.0, 0.5, 0.3522], ["Si", 0.1667, 0.8333, 0.3522], ["Si", 0.0, 0.0, 0.3522], ["Si", 0.1667, 0.3333, 0.3522], ["Si", 0.3333, 0.6667, 0.3522], ["Si", 0.3333, 0.1667, 0.3522], ["Si", 0.5, 0.5, 0.3522], ["Si", 0.6667, 0.8333, 0.3522], ["Si", 0.5, 1.0, 0.3522], ["Si", 0.6667, 0.3333, 0.3522], ["Si", 0.8333, 0.6667, 0.3522], ["Si", 0.8333, 0.1667, 0.3522], ["C", 0.1667, 0.6667, 0.3394], ["C", 0.3333, 0.0, 0.3394], ["C", 0.1667, 0.1667, 0.3394], ["C", 0.3333, 0.5, 0.3394], ["C", 0.5, 0.8333, 0.3394], ["C", 0.5, 0.3333, 0.3394], ["C", 0.6667, 0.6667, 0.3394], ["C", 0.8333, 0.0, 0.3394], ["C", 0.6667, 0.1667, 0.3394], ["C", 0.8333, 0.5, 0.3394], ["C", 0.0, 0.8333, 0.3394], ["C", 0.0, 0.3333, 0.3394], ["H", 0.1667, 0.6667, 0.3177], ["H", 0.3333, 0.0, 0.3177], ["H", 0.1667, 0.1667, 0.3177], ["H", 0.3333, 0.5, 0.3177], ["H", 0.5, 0.8333, 0.3177], ["H", 0.5, 0.3333, 0.3177], ["H", 0.6667, 0.6667, 0.3177], ["H", 0.8333, 0.0, 0.3177], ["H", 0.6667, 0.1667, 0.3177], ["H", 0.8333, 0.5, 0.3177], ["H", 0.0, 0.8333, 0.3177], ["H", 0.0, 0.3333, 0.3177], ["Si", 0.0, 0.5023, 0.0017], ["Si", 0.1636, 0.831, 0.9993], ["Si", 0.9998, 0.0054, 0.0003], ["Si", 0.1679, 0.3378, 0.0015], ["Si", 0.3329, 0.6646, 0.9994], ["Si", 0.3243, 0.1656, 0.9972], ["Si", 0.503, 0.5024, 0.9995], ["Si", 0.668, 0.8396, 0.999], ["Si", 0.498, 0.004, 0.0004], ["Si", 0.6669, 0.3393, 0.9994], ["Si", 0.8381, 0.6696, 0.0001], ["Si", 0.8364, 0.1733, 0.0023], ["C", 0.1689, 0.6684, 0.013], ["C", 0.33, 0.0014, 0.0112], ["C", 0.1656, 0.1695, 0.0131], ["C", 0.337, 0.5027, 0.0131], ["C", 0.4989, 0.8352, 0.0117], ["C", 0.4958, 0.3316, 0.0115], ["C", 0.6697, 0.672, 0.0116], ["C", 0.8327, 0.003, 0.0131], ["C", 0.6661, 0.1706, 0.0127], ["C", 0.8331, 0.5021, 0.0136], ["C", 0.0012, 0.8375, 0.0125], ["C", 0.0014, 0.3371, 0.014], ["Si", 0.1675, 0.6673, 0.0512], ["Si", 0.3325, 0.0005, 0.0505], ["Si", 0.167, 0.1671, 0.0512], ["Si", 0.3344, 0.5006, 0.0512], ["Si", 0.4997, 0.8333, 0.0507], ["Si", 0.4986, 0.3325, 0.0504], ["Si", 0.6673, 0.6678, 0.0506], ["Si", 0.8331, 0.9999, 0.0513], ["Si", 0.6663, 0.1676, 0.0512], ["Si", 0.833, 0.5003, 0.0515], ["Si", 0.0003, 0.834, 0.051], ["Si", 0.0003, 0.3339, 0.0519], ["C", 0.1667, 0.5, 0.0638], ["C", 0.3333, 0.8333, 0.0638], ["C", 0.1667, 1.0, 0.0638], ["C", 0.3333, 0.3333, 0.0638], ["C", 0.5, 0.6667, 0.0638], ["C", 0.5, 0.1667, 0.0638], ["C", 0.6667, 0.5, 0.0638], ["C", 0.8333, 0.8333, 0.0638], ["C", 0.6667, 1.0, 0.0638], ["C", 0.8333, 0.3333, 0.0638], ["C", 0.0, 0.6667, 0.0638], ["C", 0.0, 0.1667, 0.0638], ["Si", 0.1667, 0.5, 0.1023], ["Si", 0.3333, 0.8333, 0.1023], ["Si", 0.1667, 1.0, 0.1023], ["Si", 0.3333, 0.3333, 0.1023], ["Si", 0.5, 0.6667, 0.1023], ["Si", 0.5, 0.1667, 0.1023], ["Si", 0.6667, 0.5, 0.1023], ["Si", 0.8333, 0.8333, 0.1023], ["Si", 0.6667, 1.0, 0.1023], ["Si", 0.8333, 0.3333, 0.1023], ["Si", 0.0, 0.6667, 0.1023], ["Si", 0.0, 0.1667, 0.1023], ["C", 0.1667, 0.6667, 0.1151], ["C", 0.3333, 0.0, 0.1151], ["C", 0.1667, 0.1667, 0.1151], ["C", 0.3333, 0.5, 0.1151], ["C", 0.5, 0.8333, 0.1151], ["C", 0.5, 0.3333, 0.1151], ["C", 0.6667, 0.6667, 0.1151], ["C", 0.8333, 0.0, 0.1151], ["C", 0.6667, 0.1667, 0.1151], ["C", 0.8333, 0.5, 0.1151], ["C", 0.0, 0.8333, 0.1151], ["C", 0.0, 0.3333, 0.1151], ["Si", 0.1667, 0.6667, 0.1535], ["Si", 0.3333, 0.0, 0.1535], ["Si", 0.1667, 0.1667, 0.1535], ["Si", 0.3333, 0.5, 0.1535], ["Si", 0.5, 0.8333, 0.1535], ["Si", 0.5, 0.3333, 0.1535], ["Si", 0.6667, 0.6667, 0.1535], ["Si", 0.8333, 0.0, 0.1535], ["Si", 0.6667, 0.1667, 0.1535], ["Si", 0.8333, 0.5, 0.1535], ["Si", 0.0, 0.8333, 0.1535], ["Si", 0.0, 0.3333, 0.1535], ["C", 1.0, 0.5, 0.1662], ["C", 0.1667, 0.8333, 0.1662], ["C", 0.0, 0.0, 0.1662], ["C", 0.1667, 0.3333, 0.1662], ["C", 0.3333, 0.6667, 0.1662], ["C", 0.3333, 0.1667, 0.1662], ["C", 0.5, 0.5, 0.1662], ["C", 0.6667, 0.8333, 0.1662], ["C", 0.5, 1.0, 0.1662], ["C", 0.6667, 0.3333, 0.1662], ["C", 0.8333, 0.6667, 0.1662], ["C", 0.8333, 0.1667, 0.1662], ["Si", 1.0, 0.5, 0.2047], ["Si", 0.1667, 0.8333, 0.2047], ["Si", 0.0, 0.0, 0.2047], ["Si", 0.1667, 0.3333, 0.2047], ["Si", 0.3333, 0.6667, 0.2047], ["Si", 0.3333, 0.1667, 0.2047], ["Si", 0.5, 0.5, 0.2047], ["Si", 0.6667, 0.8333, 0.2047], ["Si", 0.5, 1.0, 0.2047], ["Si", 0.6667, 0.3333, 0.2047], ["Si", 0.8333, 0.6667, 0.2047], ["Si", 0.8333, 0.1667, 0.2047], ["C", 0.1667, 0.6667, 0.2175], ["C", 0.3333, 0.0, 0.2175], ["C", 0.1667, 0.1667, 0.2175], ["C", 0.3333, 0.5, 0.2175], ["C", 0.5, 0.8333, 0.2175], ["C", 0.5, 0.3333, 0.2175], ["C", 0.6667, 0.6667, 0.2175], ["C", 0.8333, 0.0, 0.2175], ["C", 0.6667, 0.1667, 0.2175], ["C", 0.8333, 0.5, 0.2175], ["C", 0.0, 0.8333, 0.2175], ["C", 0.0, 0.3333, 0.2175], ["H", 0.1667, 0.6667, 0.2392], ["H", 0.3333, 0.0, 0.2392], ["H", 0.1667, 0.1667, 0.2392], ["H", 0.3333, 0.5, 0.2392], ["H", 0.5, 0.8333, 0.2392], ["H", 0.5, 0.3333, 0.2392], ["H", 0.6667, 0.6667, 0.2392], ["H", 0.8333, 0.0, 0.2392], ["H", 0.6667, 0.1667, 0.2392], ["H", 0.8333, 0.5, 0.2392], ["H", 0.0, 0.8333, 0.2392], ["H", 0.0, 0.3333, 0.2392], ["O", 0.5388, 0.3737, 0.9166], ["O", 0.769, 0.9378, 0.8199], ["O", 0.8151, 0.5206, 0.633], ["N", 0.1749, 0.278, 0.9204], ["O", 0.1166, 0.9781, 0.7197], ["O", 0.0316, 0.0316, 0.8037], ["O", 0.6724, 0.3615, 0.9664], ["O", 0.371, 0.6578, 0.7688], ["O", 0.5642, 0.9267, 0.7861], ["O", 0.3287, 0.6421, 0.966], ["O", 0.1251, 0.8027, 0.9133], ["Nb", 0.3417, 0.174, 0.661], ["O", 0.5114, 0.017, 0.9664], ["N", 0.6777, 0.8802, 0.8823], ["O", 0.3148, 0.1453, 0.5887], ["Nb", 0.1829, 0.9912, 0.6121], ["Nb", 0.2132, 0.8597, 0.8169], ["O", 0.3138, 0.01, 0.6389], ["Nb", 0.026, 0.6457, 0.9411], ["O", 0.3025, 0.2421, 0.7909], ["O", 0.274, 0.1098, 0.9071], ["Nb", 0.3663, 0.3408, 0.9005], ["O", 0.6586, 0.1456, 0.6418], ["O", 0.1642, 0.3927, 0.8042], ["O", 0.1289, 0.5536, 0.9227], ["Nb", 0.888, 0.8493, 0.8238], ["N", 0.6893, 0.6237, 0.873], ["Nb", 0.7942, 0.8084, 0.894], ["O", 0.641, 0.3863, 0.8389], ["Nb", 0.8039, 0.827, 0.6165], ["Nb", 0.4327, 0.9203, 0.7015], ["O", 0.9966, 0.8317, 0.6311], ["Nb", 0.7129, 0.0626, 0.8054], ["O", 0.1694, 0.1424, 0.6376], ["O", 0.6585, 0.3525, 0.5908], ["Nb", 0.2297, 0.1586, 0.7243], ["O", 0.2895, 0.1506, 0.9644], ["Nb", 0.5885, 0.5355, 0.844], ["Nb", 0.545, 0.1869, 0.8398], ["O", 0.2718, 0.2497, 0.6891], ["Nb", 0.3928, 0.8468, 0.7565], ["O", 0.3155, 0.645, 0.59], ["O", 0.0042, 0.5083, 0.9687], ["Nb", 0.2412, 0.4879, 0.9387], ["O", 0.5231, 0.5099, 0.9663], ["O", 0.6729, 0.8678, 0.9652], ["Nb", 0.013, 0.1929, 0.6166], ["Nb", 0.1269, 0.097, 0.936], ["O", 0.9281, 0.8734, 0.8598], ["O", 0.0435, 0.3426, 0.639], ["Nb", 0.6331, 0.4693, 0.6181], ["N", 0.6896, 0.8419, 0.5903], ["O", 0.3952, 0.3713, 0.8639], ["O", 0.0063, 0.0055, 0.5907], ["O", 0.5206, 0.0178, 0.5896], ["O", 0.4973, 0.3339, 0.6439], ["O", 0.3973, 0.0817, 0.6877], ["Nb", 0.6729, 0.513, 0.9422], ["O", 0.0187, 0.7801, 0.8105], ["N", 0.6659, 0.1018, 0.8434], ["N", 0.2983, 0.9386, 0.7781], ["O", 0.3891, 0.5251, 0.9132], ["O", 0.4075, 0.8721, 0.8961], ["O", 0.0123, 0.516, 0.5906], ["O", 0.4008, 0.1959, 0.7441], ["Nb", 0.2729, 0.937, 0.8915], ["O", 0.5168, 0.8427, 0.6313], ["N", 0.1504, 0.8252, 0.5908], ["O", 0.8366, 0.1803, 0.9684], ["O", 0.8965, 0.177, 0.7876], ["Nb", 0.0036, 0.6584, 0.6178], ["O", 0.1252, 0.2168, 0.7488], ["O", 0.1994, 0.8782, 0.8575], ["N", 0.2837, 0.7903, 0.723], ["Nb", 0.1918, 0.5181, 0.6186], ["O", 0.8235, 0.6689, 0.5904], ["Nb", 0.3167, 0.5887, 0.8045], ["O", 0.3393, 0.5326, 0.6433], ["O", 0.1677, 0.3504, 0.9687], ["O", 0.4709, 0.1161, 0.8747], ["N", 0.6585, 0.6646, 0.6389], ["O", 0.9699, 0.961, 0.9141], ["Nb", 0.6641, 0.0393, 0.616], ["O", 0.7312, 0.6652, 0.8167], ["O", 0.85, 0.659, 0.9669], ["O", 0.355, 0.077, 0.8234], ["Nb", 0.5082, 0.7033, 0.6527], ["O", 0.5914, 0.1951, 0.7967], ["N", 0.1528, 0.334, 0.5922], ["Nb", 0.4053, 0.1464, 0.7815], ["O", 0.1451, 0.8081, 0.9663], ["O", 0.7044, 0.6901, 0.925], ["Nb", 0.0961, 0.2087, 0.7869], ["O", 0.5147, 0.4958, 0.5906], ["O", 0.8365, 0.0035, 0.6342], ["Nb", 0.6033, 0.0044, 0.8826], ["O", 0.4576, 0.6015, 0.8279], ["N", 0.541, 0.9872, 0.7328], ["O", 0.0001, 0.0208, 0.9673], ["N", 0.1385, 0.6408, 0.6377], ["O", 0.5046, 0.7922, 0.6853], ["N", 0.2534, 0.7103, 0.818], ["Nb", 0.6789, 0.0373, 0.9495], ["N", 0.8449, 0.1674, 0.5932], ["O", 0.8514, 0.5448, 0.9228], ["N", 0.6998, 0.1041, 0.9141]]}, "structure_after_r2scan": {"lattice_angstrom": [[9.228, 5.328, 0.0], [-9.228, 5.328, 0.0], [0.0, 0.0, 49.21]], "sites_fractional": [["Si", 0.0, 0.4999, 0.5567], ["Si", 0.1648, 0.8289, 0.556], ["Si", 0.9991, 0.9995, 0.5563], ["Si", 0.1658, 0.3326, 0.557], ["Si", 0.3308, 0.6623, 0.557], ["Si", 0.3303, 0.1624, 0.5558], ["Si", 0.5002, 0.4979, 0.5572], ["Si", 0.6676, 0.8328, 0.5562], ["Si", 0.5009, 0.0003, 0.5567], ["Si", 0.6638, 0.3333, 0.5575], ["Si", 0.83, 0.6663, 0.5564], ["Si", 0.834, 0.1666, 0.5579], ["C", 0.1662, 0.6642, 0.5437], ["C", 0.3329, 0.997, 0.5439], ["C", 0.1653, 0.1659, 0.544], ["C", 0.334, 0.498, 0.5445], ["C", 0.4982, 0.8313, 0.5448], ["C", 0.4975, 0.3306, 0.5442], ["C", 0.6645, 0.6645, 0.5437], ["C", 0.834, 0.001, 0.5438], ["C", 0.6677, 0.1684, 0.5448], ["C", 0.8323, 0.4997, 0.5448], ["C", 0.998, 0.8322, 0.544], ["C", 0.9992, 0.3335, 0.5444], ["Si", 0.1667, 0.6662, 0.5056], ["Si", 0.3334, 0.9992, 0.5056], ["Si", 0.1662, 0.1667, 0.5057], ["Si", 0.3336, 0.4995, 0.506], ["Si", 0.4993, 0.8326, 0.506], ["Si", 0.4995, 0.3328, 0.5058], ["Si", 0.6661, 0.6662, 0.5056], ["Si", 0.8337, 0.0005, 0.5057], ["Si", 0.6672, 0.1674, 0.5061], ["Si", 0.8331, 0.4997, 0.506], ["Si", 0.9993, 0.8331, 0.5056], ["Si", 0.9996, 0.3332, 0.506], ["C", 0.1667, 0.5, 0.493], ["C", 0.3333, 0.8333, 0.493], ["C", 0.1667, 1.0, 0.493], ["C", 0.3333, 0.3333, 0.493], ["C", 0.5, 0.6667, 0.493], ["C", 0.5, 0.1667, 0.493], ["C", 0.6667, 0.5, 0.493], ["C", 0.8333, 0.8333, 0.493], ["C", 0.6667, 1.0, 0.493], ["C", 0.8333, 0.3333, 0.493], ["C", 0.0, 0.6667, 0.493], ["C", 0.0, 0.1667, 0.493], ["Si", 0.1667, 0.5, 0.4545], ["Si", 0.3333, 0.8333, 0.4545], ["Si", 0.1667, 1.0, 0.4545], ["Si", 0.3333, 0.3333, 0.4545], ["Si", 0.5, 0.6667, 0.4545], ["Si", 0.5, 0.1667, 0.4545], ["Si", 0.6667, 0.5, 0.4545], ["Si", 0.8333, 0.8333, 0.4545], ["Si", 0.6667, 1.0, 0.4545], ["Si", 0.8333, 0.3333, 0.4545], ["Si", 0.0, 0.6667, 0.4545], ["Si", 0.0, 0.1667, 0.4545], ["C", 0.1667, 0.6667, 0.4417], ["C", 0.3333, 0.0, 0.4417], ["C", 0.1667, 0.1667, 0.4417], ["C", 0.3333, 0.5, 0.4417], ["C", 0.5, 0.8333, 0.4417], ["C", 0.5, 0.3333, 0.4417], ["C", 0.6667, 0.6667, 0.4417], ["C", 0.8333, 0.0, 0.4417], ["C", 0.6667, 0.1667, 0.4417], ["C", 0.8333, 0.5, 0.4417], ["C", 0.0, 0.8333, 0.4417], ["C", 0.0, 0.3333, 0.4417], ["Si", 0.1667, 0.6667, 0.4034], ["Si", 0.3333, 0.0, 0.4034], ["Si", 0.1667, 0.1667, 0.4034], ["Si", 0.3333, 0.5, 0.4034], ["Si", 0.5, 0.8333, 0.4034], ["Si", 0.5, 0.3333, 0.4034], ["Si", 0.6667, 0.6667, 0.4034], ["Si", 0.8333, 0.0, 0.4034], ["Si", 0.6667, 0.1667, 0.4034], ["Si", 0.8333, 0.5, 0.4034], ["Si", 0.0, 0.8333, 0.4034], ["Si", 0.0, 0.3333, 0.4034], ["C", 1.0, 0.5, 0.3907], ["C", 0.1667, 0.8333, 0.3907], ["C", 0.0, 0.0, 0.3907], ["C", 0.1667, 0.3333, 0.3907], ["C", 0.3333, 0.6667, 0.3907], ["C", 0.3333, 0.1667, 0.3907], ["C", 0.5, 0.5, 0.3907], ["C", 0.6667, 0.8333, 0.3907], ["C", 0.5, 1.0, 0.3907], ["C", 0.6667, 0.3333, 0.3907], ["C", 0.8333, 0.6667, 0.3907], ["C", 0.8333, 0.1667, 0.3907], ["Si", 1.0, 0.5, 0.3522], ["Si", 0.1667, 0.8333, 0.3522], ["Si", 0.0, 0.0, 0.3522], ["Si", 0.1667, 0.3333, 0.3522], ["Si", 0.3333, 0.6667, 0.3522], ["Si", 0.3333, 0.1667, 0.3522], ["Si", 0.5, 0.5, 0.3522], ["Si", 0.6667, 0.8333, 0.3522], ["Si", 0.5, 1.0, 0.3522], ["Si", 0.6667, 0.3333, 0.3522], ["Si", 0.8333, 0.6667, 0.3522], ["Si", 0.8333, 0.1667, 0.3522], ["C", 0.1667, 0.6667, 0.3394], ["C", 0.3333, 0.0, 0.3394], ["C", 0.1667, 0.1667, 0.3394], ["C", 0.3333, 0.5, 0.3394], ["C", 0.5, 0.8333, 0.3394], ["C", 0.5, 0.3333, 0.3394], ["C", 0.6667, 0.6667, 0.3394], ["C", 0.8333, 0.0, 0.3394], ["C", 0.6667, 0.1667, 0.3394], ["C", 0.8333, 0.5, 0.3394], ["C", 0.0, 0.8333, 0.3394], ["C", 0.0, 0.3333, 0.3394], ["H", 0.1667, 0.6667, 0.3177], ["H", 0.3333, 0.0, 0.3177], ["H", 0.1667, 0.1667, 0.3177], ["H", 0.3333, 0.5, 0.3177], ["H", 0.5, 0.8333, 0.3177], ["H", 0.5, 0.3333, 0.3177], ["H", 0.6667, 0.6667, 0.3177], ["H", 0.8333, 0.0, 0.3177], ["H", 0.6667, 0.1667, 0.3177], ["H", 0.8333, 0.5, 0.3177], ["H", 0.0, 0.8333, 0.3177], ["H", 0.0, 0.3333, 0.3177], ["Si", 0.0005, 0.5009, 0.0016], ["Si", 0.1625, 0.8272, 0.9987], ["Si", 0.0027, 0.0039, 0.9997], ["Si", 0.1684, 0.335, 0.0015], ["Si", 0.3335, 0.6618, 0.9989], ["Si", 0.329, 0.1634, 0.9984], ["Si", 0.5023, 0.5, 0.9996], ["Si", 0.6685, 0.8367, 0.9994], ["Si", 0.4996, 0.0018, 0.0002], ["Si", 0.6695, 0.3388, 0.9997], ["Si", 0.8343, 0.6683, 0.0017], ["Si", 0.8366, 0.1709, 0.0023], ["C", 0.1696, 0.6665, 0.0127], ["C", 0.3308, 0.9974, 0.0113], ["C", 0.1677, 0.1678, 0.0131], ["C", 0.3369, 0.5005, 0.013], ["C", 0.4991, 0.833, 0.0116], ["C", 0.4982, 0.331, 0.0118], ["C", 0.6664, 0.6691, 0.0126], ["C", 0.835, 0.0015, 0.0128], ["C", 0.6669, 0.1693, 0.0127], ["C", 0.8346, 0.5015, 0.0139], ["C", 0.0016, 0.836, 0.0125], ["C", 0.0018, 0.3353, 0.0137], ["Si", 0.1676, 0.6671, 0.051], ["Si", 0.3325, 0.9992, 0.0505], ["Si", 0.1671, 0.1667, 0.0511], ["Si", 0.3344, 0.5002, 0.0512], ["Si", 0.4993, 0.8327, 0.0506], ["Si", 0.4991, 0.3325, 0.0506], ["Si", 0.6661, 0.6672, 0.0511], ["Si", 0.8337, 0.9997, 0.0512], ["Si", 0.6663, 0.1674, 0.0512], ["Si", 0.8334, 0.4999, 0.0516], ["Si", 0.0007, 0.8341, 0.0509], ["Si", 0.0002, 0.3336, 0.0517], ["C", 0.1667, 0.5, 0.0638], ["C", 0.3333, 0.8333, 0.0638], ["C", 0.1667, 1.0, 0.0638], ["C", 0.3333, 0.3333, 0.0638], ["C", 0.5, 0.6667, 0.0638], ["C", 0.5, 0.1667, 0.0638], ["C", 0.6667, 0.5, 0.0638], ["C", 0.8333, 0.8333, 0.0638], ["C", 0.6667, 1.0, 0.0638], ["C", 0.8333, 0.3333, 0.0638], ["C", 0.0, 0.6667, 0.0638], ["C", 0.0, 0.1667, 0.0638], ["Si", 0.1667, 0.5, 0.1023], ["Si", 0.3333, 0.8333, 0.1023], ["Si", 0.1667, 1.0, 0.1023], ["Si", 0.3333, 0.3333, 0.1023], ["Si", 0.5, 0.6667, 0.1023], ["Si", 0.5, 0.1667, 0.1023], ["Si", 0.6667, 0.5, 0.1023], ["Si", 0.8333, 0.8333, 0.1023], ["Si", 0.6667, 1.0, 0.1023], ["Si", 0.8333, 0.3333, 0.1023], ["Si", 0.0, 0.6667, 0.1023], ["Si", 0.0, 0.1667, 0.1023], ["C", 0.1667, 0.6667, 0.1151], ["C", 0.3333, 0.0, 0.1151], ["C", 0.1667, 0.1667, 0.1151], ["C", 0.3333, 0.5, 0.1151], ["C", 0.5, 0.8333, 0.1151], ["C", 0.5, 0.3333, 0.1151], ["C", 0.6667, 0.6667, 0.1151], ["C", 0.8333, 0.0, 0.1151], ["C", 0.6667, 0.1667, 0.1151], ["C", 0.8333, 0.5, 0.1151], ["C", 0.0, 0.8333, 0.1151], ["C", 0.0, 0.3333, 0.1151], ["Si", 0.1667, 0.6667, 0.1535], ["Si", 0.3333, 0.0, 0.1535], ["Si", 0.1667, 0.1667, 0.1535], ["Si", 0.3333, 0.5, 0.1535], ["Si", 0.5, 0.8333, 0.1535], ["Si", 0.5, 0.3333, 0.1535], ["Si", 0.6667, 0.6667, 0.1535], ["Si", 0.8333, 0.0, 0.1535], ["Si", 0.6667, 0.1667, 0.1535], ["Si", 0.8333, 0.5, 0.1535], ["Si", 0.0, 0.8333, 0.1535], ["Si", 0.0, 0.3333, 0.1535], ["C", 1.0, 0.5, 0.1662], ["C", 0.1667, 0.8333, 0.1662], ["C", 0.0, 0.0, 0.1662], ["C", 0.1667, 0.3333, 0.1662], ["C", 0.3333, 0.6667, 0.1662], ["C", 0.3333, 0.1667, 0.1662], ["C", 0.5, 0.5, 0.1662], ["C", 0.6667, 0.8333, 0.1662], ["C", 0.5, 1.0, 0.1662], ["C", 0.6667, 0.3333, 0.1662], ["C", 0.8333, 0.6667, 0.1662], ["C", 0.8333, 0.1667, 0.1662], ["Si", 1.0, 0.5, 0.2047], ["Si", 0.1667, 0.8333, 0.2047], ["Si", 0.0, 0.0, 0.2047], ["Si", 0.1667, 0.3333, 0.2047], ["Si", 0.3333, 0.6667, 0.2047], ["Si", 0.3333, 0.1667, 0.2047], ["Si", 0.5, 0.5, 0.2047], ["Si", 0.6667, 0.8333, 0.2047], ["Si", 0.5, 1.0, 0.2047], ["Si", 0.6667, 0.3333, 0.2047], ["Si", 0.8333, 0.6667, 0.2047], ["Si", 0.8333, 0.1667, 0.2047], ["C", 0.1667, 0.6667, 0.2175], ["C", 0.3333, 0.0, 0.2175], ["C", 0.1667, 0.1667, 0.2175], ["C", 0.3333, 0.5, 0.2175], ["C", 0.5, 0.8333, 0.2175], ["C", 0.5, 0.3333, 0.2175], ["C", 0.6667, 0.6667, 0.2175], ["C", 0.8333, 0.0, 0.2175], ["C", 0.6667, 0.1667, 0.2175], ["C", 0.8333, 0.5, 0.2175], ["C", 0.0, 0.8333, 0.2175], ["C", 0.0, 0.3333, 0.2175], ["H", 0.1667, 0.6667, 0.2392], ["H", 0.3333, 0.0, 0.2392], ["H", 0.1667, 0.1667, 0.2392], ["H", 0.3333, 0.5, 0.2392], ["H", 0.5, 0.8333, 0.2392], ["H", 0.5, 0.3333, 0.2392], ["H", 0.6667, 0.6667, 0.2392], ["H", 0.8333, 0.0, 0.2392], ["H", 0.6667, 0.1667, 0.2392], ["H", 0.8333, 0.5, 0.2392], ["H", 0.0, 0.8333, 0.2392], ["H", 0.0, 0.3333, 0.2392], ["O", 0.5665, 0.3733, 0.9167], ["O", 0.79, 0.8911, 0.8175], ["O", 0.8117, 0.5133, 0.6326], ["N", 0.2007, 0.2597, 0.9221], ["O", 0.124, 0.9373, 0.7214], ["O", 0.0672, 0.0139, 0.8051], ["O", 0.6782, 0.3651, 0.9669], ["O", 0.4138, 0.6589, 0.7655], ["O", 0.5996, 0.9393, 0.7849], ["O", 0.3305, 0.6378, 0.9654], ["O", 0.1853, 0.7944, 0.9129], ["Nb", 0.3316, 0.1719, 0.6604], ["O", 0.5164, 0.0141, 0.9662], ["N", 0.7487, 0.906, 0.8819], ["O", 0.3113, 0.1389, 0.5889], ["Nb", 0.1808, 0.9846, 0.612], ["Nb", 0.2544, 0.8488, 0.8151], ["O", 0.3082, 0.0049, 0.6405], ["Nb", 0.0617, 0.639, 0.9387], ["O", 0.3386, 0.2405, 0.7932], ["O", 0.3082, 0.0981, 0.907], ["Nb", 0.3918, 0.3227, 0.9002], ["O", 0.6476, 0.1201, 0.6434], ["O", 0.1963, 0.3864, 0.7986], ["O", 0.1414, 0.5234, 0.9223], ["Nb", 0.9219, 0.8142, 0.8233], ["N", 0.6903, 0.6189, 0.8722], ["Nb", 0.8276, 0.798, 0.8937], ["O", 0.6809, 0.3757, 0.8457], ["Nb", 0.8039, 0.8232, 0.6163], ["Nb", 0.4459, 0.9228, 0.7007], ["O", 0.9957, 0.8269, 0.631], ["Nb", 0.7552, 0.0337, 0.8063], ["O", 0.1688, 0.1413, 0.6372], ["O", 0.6555, 0.3475, 0.5909], ["Nb", 0.2507, 0.1165, 0.7218], ["O", 0.3057, 0.1447, 0.9654], ["Nb", 0.6068, 0.5119, 0.8439], ["Nb", 0.589, 0.1829, 0.8375], ["O", 0.2505, 0.2226, 0.6895], ["Nb", 0.4231, 0.8451, 0.755], ["O", 0.3118, 0.6401, 0.5901], ["O", 0.0031, 0.5071, 0.9685], ["Nb", 0.2668, 0.4748, 0.9388], ["O", 0.5166, 0.5044, 0.9658], ["O", 0.6749, 0.8618, 0.9658], ["Nb", 0.0066, 0.1893, 0.6159], ["Nb", 0.1526, 0.0786, 0.9368], ["O", 0.9569, 0.8349, 0.8593], ["O", 0.0358, 0.3372, 0.6385], ["Nb", 0.6288, 0.4648, 0.6179], ["N", 0.6879, 0.8386, 0.5904], ["O", 0.4155, 0.3473, 0.8633], ["O", 0.0054, 0.001, 0.5908], ["O", 0.5169, 0.0129, 0.5898], ["O", 0.4934, 0.333, 0.644], ["O", 0.3816, 0.0782, 0.691], ["Nb", 0.6839, 0.5225, 0.944], ["O", 0.0572, 0.7588, 0.8089], ["N", 0.7087, 0.0958, 0.8415], ["N", 0.331, 0.9323, 0.7774], ["O", 0.4065, 0.5069, 0.912], ["O", 0.4494, 0.8594, 0.8917], ["O", 0.0089, 0.5115, 0.5906], ["O", 0.4222, 0.1794, 0.7445], ["Nb", 0.3173, 0.9321, 0.889], ["O", 0.5087, 0.8258, 0.6302], ["N", 0.1506, 0.8223, 0.5908], ["O", 0.8349, 0.1756, 0.9684], ["O", 0.9304, 0.1576, 0.7886], ["Nb", 0.9993, 0.651, 0.6176], ["O", 0.1558, 0.1773, 0.7499], ["O", 0.2335, 0.8704, 0.8561], ["N", 0.3042, 0.7885, 0.7226], ["Nb", 0.1875, 0.5134, 0.6185], ["O", 0.8228, 0.667, 0.5904], ["Nb", 0.3525, 0.5778, 0.8001], ["O", 0.3324, 0.5237, 0.6433], ["O", 0.1714, 0.3457, 0.9687], ["O", 0.5065, 0.1036, 0.8726], ["N", 0.6577, 0.6595, 0.6382], ["O", 0.0058, 0.9306, 0.9141], ["Nb", 0.6566, 0.0249, 0.6158], ["O", 0.7686, 0.6291, 0.8178], ["O", 0.8252, 0.6615, 0.969], ["O", 0.394, 0.0647, 0.8226], ["Nb", 0.5046, 0.6924, 0.6526], ["O", 0.6238, 0.2231, 0.7966], ["N", 0.1491, 0.3277, 0.5919], ["Nb", 0.437, 0.1463, 0.7817], ["O", 0.1425, 0.8024, 0.9655], ["O", 0.7093, 0.6864, 0.9235], ["Nb", 0.1299, 0.1882, 0.7867], ["O", 0.5119, 0.4931, 0.5906], ["O", 0.8365, 0.9973, 0.6343], ["Nb", 0.6438, 0.003, 0.8814], ["O", 0.4901, 0.576, 0.8222], ["N", 0.5638, 0.989, 0.7308], ["O", 0.0135, 0.0199, 0.9665], ["N", 0.136, 0.6369, 0.6376], ["O", 0.5111, 0.7904, 0.6845], ["N", 0.3005, 0.7038, 0.8167], ["Nb", 0.6826, 0.0301, 0.9493], ["N", 0.8387, 0.1609, 0.5931], ["O", 0.8836, 0.5722, 0.9242], ["N", 0.7108, 0.102, 0.9142]]}, "definitions": "The barrier for holes is the channel's valence edge less the insulator's, and that for electrons is the insulator's conduction edge less the channel's. By our own rule, the glass's valence edge passes over one filled level for every 20 anions, which in oxides usually puts it 0.2 to 0.7 eV under the highest, and with nitrogen can put it further. Its conduction edge passes over up to as many empty levels that are spread over fewer than ten atoms.", "run_times": ["r²SCAN and HSE06 on the channel's crystal (8 atoms): 8 s on 16 vCPUs (Intel Xeon).", "melt, quench and vibrations of the glass with PET-MAD, 6 runs (101 atoms): 862 to 1,415 s each on 4 vCPUs (AMD EPYC, Intel Xeon).", "r²SCAN relaxation of the glass in the DFT code, 6 runs (101 atoms): 266 to 658 s each on 16 vCPUs (AMD EPYC).", "levels of the glass in the DFT code, once with HSE06 and twice with dielectric-dependent PBE0, 6 runs (101 atoms): 251 to 495 s each on 16 vCPUs (AMD EPYC, Intel Xeon).", "melt and quench of the insulator on the channel with PET-MAD, 10 runs (274 atoms): 786 to 1,863 s each on 16 vCPUs (AMD EPYC, Intel Xeon).", "r²SCAN relaxation of the stack in the DFT code, 10 runs (370 atoms): 234 to 941 s each on 16 vCPUs (AMD EPYC, Intel Xeon)."]}